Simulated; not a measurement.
{"formula": "Co2GeO4", "space_group": "R-3m", "property": "dielectric response", "method": {"name": "r²SCAN+U (U = 2.3 eV on Co) finite displacements for the vibrations and the Born charges, by forces and Berry phases, and PBEsol+U (U = 3.32 eV on Co) perturbation theory for the electronic permittivity, at 0 K, in its magnetic order and averaged over that order's domains", "program": "dft", "known_error": "In our tests on magnetic insulators, nearly all with a U, PBEsol's electronic permittivity on its own structures was typically 17% above the measured one (17 crystals, whose mean errors ran from 5 to 40%), and in CrN, where it stood in as it does here, both permittivities were about 35% above those of one measured film."}, "notes": ["The indices and the reflectance, at normal incidence, hold well below the gap and above the vibrations, and the polarisability is by Clausius and Mossotti's relation. A single permittivity is a mean over directions, and the single index and the reflectance follow from the mean electronic permittivity. The principal indices are listed lowest first, and the birefringence is their spread.", "Tensors have x along a and y in the plane of a and b, and a Born tensor is that of the atom at its site's listed position, with a row for each direction of the field. An element's sites are numbered in the structure's order.", "The listed frequencies are harmonic, at Γ and transverse, with each degenerate set given once. Stability away from Γ wasn't calculated.", "The remaining notes are on the crystal's structure and ground state.", "In our tests on oxides, the gap in r²SCAN with a U missed measured ones by 0.5 eV on average, and was about as often too wide as too narrow.", "r²SCAN+U can choose the wrong magnetic order, or give one to a crystal that really has none.", "With a U, an order of the d orbitals can distort a crystal far more than it really does."], "structure": {"cell": {"a": 5.897, "c": 14.423}, "sites": [["Co", "3a", 0, 0, 0], ["Co", "9d", 0.5, 0, 0.5], ["Ge", "6c", 0, 0, 0.3756], ["O", "6c", 0, 0, 0.2525], ["O", "18h", 0.1645, 0.8355, 0.5833]], "relaxed_in": "r²SCAN+U (U = 2.3 eV on Co)", "starting_structure": "a calculated one from the Materials Project"}, "values": {"static_permittivity": 10.4, "electronic_permittivity": 5.04, "ionic_permittivity": 5.32, "refractive_index": 2.24, "principal_refractive_indices": [2.241, 2.241, 2.249], "birefringence": 0.008, "reflectance_below_the_gap": 0.147, "electronic_polarisability_Å3_per_formula_unit": 9.91, "static_permittivity_tensor": [[10.1, 0, 0], [0, 10.1, 0], [0, 0, 10.9]], "electronic_permittivity_tensor": [[5.02, 0, 0], [0, 5.02, 0], [0, 0, 5.06]], "born_charges_e": [{"site": "Co1", "mean": 2.28, "tensor": [[2.4, 0, 0], [0, 2.4, 0], [0, 0, 2.05]]}, {"site": "Co2", "mean": 2.24, "tensor": [[2.34, 0, 0], [0, 1.97, 0.05], [0, 0.11, 2.42]]}, {"site": "Ge", "mean": 3.57, "tensor": [[3.55, 0, 0], [0, 3.55, 0], [0, 0, 3.59]]}, {"site": "O1", "mean": -2.02, "tensor": [[-1.62, 0, 0], [0, -1.62, 0], [0, 0, -2.84]]}, {"site": "O2", "mean": -2.02, "tensor": [[-2.35, 0.4, 0.26], [0.4, -1.89, -0.15], [0.27, -0.16, -1.8]]}], "infrared_active_frequencies_cm-1": [142, 180, 185, 208, 294, 310, 312, 384, 398, 399, 476, 648, 652, 722], "permittivity_that_each_adds": [0.01, 0.07, 0.22, 0.0, 0.8, 0.03, 1.08, 0.0, 0.66, 1.34, 0.01, 0.73, 0.37, 0.0], "other_optical_frequencies_cm-1": [158, 204, 205, 276, 289, 314, 388, 476, 488, 642, 653, 744], "highest_polar_longitudinal_frequency_cm-1": 743}, "measured": ["The measured highest Raman-active phonon that isn't an LO mode is 760 cm⁻¹, at 300 K, by Raman scattering, on a polycrystal (Pramanik et al., arXiv:2012.13310, 2020).", "The measured static permittivity is 10.08, from 25 to 80 K, from a fit to the capacitance, on a sintered polycrystal (Barton et al., arXiv:1405.7099, 2014).", "A measured frequency includes anharmonicity, which a harmonic one leaves out, and a mode that the measurement doesn't see can lie higher.", "A static permittivity can change greatly with temperature where a phonon is soft.", "Measured on GeCo2O4 (cubic normal spinel, Fd-3m): highest zone-centre phonon 760 cm⁻¹ (ceramic, 300 K, micro-Raman).", "Measured on Co2GeO4 (Fd-3m): static permittivity 10.08 (polycrystal, kHz capacitance)."], "ground_state": {"method": "r²SCAN+U", "program": "dft", "energy_above_hull_meV_per_atom": 0, "magnetic_order": "antiferromagnetic"}, "notes_on_the_results": {"notes": ["Perturbation theory here doesn't take r²SCAN with spin, so the electronic permittivity is PBEsol+U's, on the same structure. HSE06 gave no electronic permittivity. The hybrid's run starts from a semilocal one with whole bands filled, and that did not reach self-consistency, as can happen where it has no gap. So PBEsol stood in for HSE06, with a U of 3.32 eV on Co. In our tests PBEsol+U's value was 8 to 34% above HSE06's in seven magnets, and 81% in one with a narrow gap, so it doesn't compare well with another crystal's in HSE06.", "Of the 5.32 that the ions add to the mean permittivity, 1.34 comes from the vibration at 399 cm⁻¹ (kinetic energy 62% O, 23% Co and 15% Ge), 1.08 from that at 312 cm⁻¹ (62% Co, 21% Ge and 17% O) and 0.80 from that at 294 cm⁻¹ (64% Co, 20% O and 16% Ge). The lowest vibration that adds 0.1 or more is at 185 cm⁻¹ (68% Co, 20% Ge and 11% O), and adds 0.22. The polar vibrations' mean frequency, weighted by what each adds and taken over inverse squares, is 352 cm⁻¹. That leaves out those under 185 cm⁻¹, which together add only 0.08.", "The lowest optical vibration's kinetic energy is 93% Co, and the highest one's 100% O.", "The structure's symmetry forbids piezoelectricity.", "A comparison in PBEsol, with a U of 3.32 eV on Co, on the crystal relaxed again, gave no result. One of its runs stopped before its end. That relaxation, and any run in PBEsol with phonons or Berry phases, count in this record's times, but not in its values.", "The remaining notes are on the crystal's structure and ground state.", "The crystal's structure is within 0.1 Å of space group Fd-3m.", "The crystal's relaxation began in space group Fd-3m with 14 atoms in the primitive cell, and didn't keep that symmetry."]}, "run_times": {"this_property": ["r²SCAN+U finite-difference Γ-point phonons with their ground state (28 atoms, 64 k-points, spin-polarised): 2.8 h on 16 vCPUs (AMD EPYC).", "r²SCAN+U single point with Berry-phase polarisation, 51 runs (28 atoms, 5×5×5 k-mesh, spin-polarised): 3.3 to 7.6 min each on 16 vCPUs (AMD EPYC), summing to 4.7 h.", "HSE06 single point (28 atoms, 18 k-points, spin-polarised): 16 min on 16 vCPUs (AMD EPYC).", "HSE06 DFPT permittivity and Born charges with their ground state, with its SCF unconverged, 2 runs (28 atoms, 18 k-points, spin-polarised): 83 s to 3.1 min each on 32 vCPUs (AMD EPYC).", "PBEsol+U single point, 2 runs (28 atoms, 32 k-points, spin-polarised): 19 to 30 s each on 4 vCPUs (AMD EPYC).", "PBEsol+U single point (28 atoms, 160 k-points, spin-polarised): 24 s on 16 vCPUs (AMD EPYC).", "PBEsol+U search for the lowest filling of the orbitals (28 atoms, 15 k-points, spin-polarised, light settings): 2.3 min on 4 vCPUs (AMD EPYC).", "PBEsol+U single point with band energies, 4 runs (28 atoms, 160 k-points, spin-polarised): from 29 s (bands at 6 k-points) to 72 s (bands at 80 k-points) on 16 vCPUs (AMD EPYC), summing to 3.4 min.", "PBEsol+U DFPT permittivity and Born charges with their ground state (28 atoms, 64 k-points, 64-point k-mesh for the field's response in a reduced basis, spin-polarised): 6.6 min on 16 vCPUs (AMD EPYC).", "PBEsol+U relaxation, 2 runs (28 atoms, spin-polarised): 23 s (32 k-points, 7 steps) and 38 s (160 k-points, 2 steps) on 16 vCPUs (AMD EPYC).", "PBEsol+U DFPT Γ-point phonons, permittivity and Born charges with their ground state, unfinished (28 atoms, 64 k-points, spin-polarised): 2.5 h on 16 vCPUs (AMD EPYC).", "Together these used 169 vCPU-hours."]}}